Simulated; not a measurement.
{"material": "amorphous Hf₆₃Ti₂₇Ta₁₀ oxide", "nominal_atomic_percent": {"Hf": 20.66, "O": 67.21, "Ta": 3.28, "Ti": 8.85}, "how_its_cells_were_made": "The learned potential PET-MAD-S 1.6 cooled 6 melts of about 100 atoms (starting temperature 3900 to 4400 K) at 85 to 97 K/ps, with its pressure corrected to DFT's, to 45% of their starting temperature, and then to 300 K in a few ps. VASP, in r²SCAN+rVV10 without spin, then relaxed each glass's atoms and volume at 0 K. Springs kept the hot anions from pairing. So fast a quench leaves more disorder than a real glass has, and the composition may really crystallise or unmix.", "cell": "Number 1 of 6. One cell's values scatter about the glass's.", "atoms_in_the_cell": {"Hf": 21, "O": 70, "Ta": 4, "Ti": 9}, "structure": {"method": "A learned potential's quench, last relaxed in r²SCAN+rVV10 by our DFT code.", "cubic_cell_side_angstrom": 10.757, "positions_angstrom": {"Hf": [[5.95, 3.91, 3.22], [9.2, 9.8, 0.35], [1.35, 9.38, 2.16], [5.18, 9.73, 0.37], [9.84, 0.42, 7.66], [5.12, 2.13, 9.05], [0.99, 5.08, 6.88], [9.71, 7.01, 2.17], [9.0, 6.39, 9.53], [2.48, 7.27, 5.21], [2.16, 0.0, 10.03], [2.09, 2.07, 7.38], [5.22, 1.93, 5.71], [1.28, 6.47, 10.58], [3.83, 4.59, 0.73], [4.82, 4.9, 6.73], [4.37, 10.11, 7.23], [1.96, 10.6, 4.98], [8.88, 3.98, 0.76], [7.32, 9.74, 5.53], [7.0, 1.02, 2.13]], "O": [[10.11, 9.09, 7.17], [7.92, 7.92, 8.76], [1.08, 7.4, 1.64], [3.35, 0.87, 8.51], [7.58, 4.61, 4.25], [0.87, 1.44, 9.06], [9.53, 6.87, 4.25], [10.43, 2.77, 0.57], [3.06, 9.85, 0.88], [3.03, 5.84, 6.64], [9.25, 10.75, 9.44], [0.8, 0.77, 6.4], [7.11, 10.31, 0.61], [6.5, 8.24, 4.29], [10.13, 5.8, 0.48], [2.28, 7.3, 8.93], [1.42, 3.75, 8.38], [10.05, 4.52, 5.85], [4.83, 0.91, 10.61], [1.84, 4.56, 0.08], [0.1, 6.07, 8.6], [8.12, 0.22, 6.76], [4.08, 3.04, 7.32], [2.9, 1.95, 3.41], [10.47, 8.05, 9.93], [8.18, 7.77, 6.09], [9.45, 9.73, 4.85], [1.87, 3.41, 5.88], [1.59, 5.58, 4.57], [2.91, 9.13, 6.19], [3.02, 4.63, 2.56], [9.04, 0.7, 1.71], [1.04, 8.59, 4.4], [5.36, 10.44, 5.14], [0.47, 3.33, 3.48], [0.58, 10.27, 0.52], [7.64, 6.74, 2.7], [7.6, 10.64, 3.63], [4.03, 7.56, 4.06], [9.34, 2.42, 7.44], [2.39, 1.87, 0.45], [4.58, 3.92, 4.82], [5.74, 7.81, 10.37], [6.49, 3.43, 6.79], [7.49, 5.49, 0.07], [3.06, 9.89, 3.41], [3.37, 0.99, 5.92], [9.48, 4.82, 2.54], [9.21, 4.19, 9.49], [4.74, 2.86, 1.74], [9.95, 9.05, 2.31], [5.17, 6.36, 8.22], [0.74, 7.17, 6.5], [7.87, 5.54, 7.9], [3.48, 6.54, 0.16], [5.94, 8.83, 7.07], [5.66, 0.91, 7.41], [5.1, 0.12, 2.26], [4.5, 3.85, 9.81], [4.11, 9.27, 9.2], [7.07, 2.59, 9.36], [5.47, 8.37, 1.96], [7.42, 3.05, 1.83], [9.14, 2.0, 4.19], [6.17, 2.05, 3.91], [6.16, 6.13, 5.81], [5.5, 5.43, 1.78], [0.67, 0.22, 3.4], [1.41, 9.7, 8.56], [8.39, 7.79, 0.62]], "Ta": [[2.17, 3.79, 3.97], [8.03, 3.53, 8.07], [6.6, 6.89, 1.1], [9.45, 3.83, 4.21]], "Ti": [[7.47, 6.71, 4.62], [6.89, 7.25, 7.52], [4.87, 9.09, 3.61], [4.09, 7.35, 9.35], [1.05, 2.91, 10.26], [0.56, 8.17, 8.25], [9.54, 0.27, 3.43], [3.68, 1.39, 1.86], [10.16, 8.18, 5.46]]}}, "density": {"method": "The volume that VASP's r²SCAN+rVV10 gave after the learned potential's quench.", "known_error": "It was 4% from the measured density (root mean square) in 45 oxide glasses and dense films.", "g_per_cm3": 8.03}, "thermal_conductivity": {"method": "Calculated by the harmonic theory of Allen and Feldman, in r²SCAN+rVV10 without spin, by our plane-wave PAW DFT code. That relaxed the cell's atoms again at its volume, to 0.003 eV/Å, and found its force constants by perturbation theory, at 500 eV and Γ. They were interpolated to 4×4×4 wavevectors, with the long-ranged forces of the Born charges. A mode's diffusivity sums its couplings to the others by the heat flux, and we gave that sum's delta function a Gaussian's standard deviation of 1.1 meV, which is four spacings of the lower half of the modes. The modes have Bose–Einstein statistics, and the structure is frozen at every temperature. Anharmonicity, the long free paths of sound waves, any electrons' heat and a film's interfaces are left out.", "known_error": "It usually reads low, and it failed its check on films. For about 55 bulk oxide glasses at room temperature, it gave a median 0.8 of the measured value, and 0.65 to 1.1 for eight in ten. About a quarter of those were measured as diffusivities, which we multiplied by our own heat capacities. For 19 oxide and nitride films the median was 0.8 too, but that range was 0.5 to 1.6, and it predicted the changes between one laboratory's films no better than assuming none. In–Zn and In–Ga–Zn oxides read 0.45 to 0.75, and no oxide of Hf or Zr could be checked. Other temperatures are nearly unchecked, and the cold values can be much lower still, as Si₃N₄'s was at 100 K.", "at_300_k_w_per_m_k": 0.87, "along_x_y_and_z_at_300_k_w_per_m_k": [0.88, 0.859, 0.87], "by_temperature_w_per_m_k": {"100 K": 0.398, "150 K": 0.568, "200 K": 0.701, "250 K": 0.799, "300 K": 0.87, "400 K": 0.96, "500 K": 1.01, "600 K": 1.04}}, "dielectric_response": {"method": "Perturbation theory in r²SCAN+rVV10 by our DFT code, on a shifted 2×2×2 mesh, with the ions' part from the harmonic modes at Γ. One soft mode can dominate that part in a cell.", "known_error": "These weren't themselves checked against measurements. In 356 oxide cells both constants were a median 2% above those of a method in VASP, whose static constant erred by about 25% against measured oxides. That one was 1.6 to 1.8 times too high for five of nine films with much La or Zr, and only 0.4 to 0.6 of the four highest measured constants, those of Nb₂O₅, SrTa₂O₆, LaLuO₃ and a bismuth borate.", "electronic_dielectric_constant": 4.76, "static_dielectric_constant": 24.4, "mean_born_charges_e": {"Hf": 5.17, "O": -2.56, "Ta": 6.26, "Ti": 5.06}}, "run_times": ["r²SCAN+rVV10 relaxation, perturbation theory with a field and Allen–Feldman sums in our DFT code (104 atoms): 977 s on 16 vCPUs (AMD EPYC)."]}